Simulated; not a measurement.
{"formula": "V3Sn", "space_group": "Cmcm", "property": "a calculation that gave no result", "of": {"calculation": "magnetocrystalline anisotropy", "settings": {"functional": "r2SCAN", "self-consistent": false}}, "method": {"name": "magnetocrystalline anisotropy, for the crystal as relaxed in r²SCAN", "program": "dft"}, "notes": ["The remaining notes are on the crystal's structure and ground state.", "A real form can lie above another if it is made at high pressure or temperature. DFT can also misrank two forms, as r²SCAN puts rutile above anatase, and hcp Co above bcc.", "r²SCAN can give a metal moments that are too large, or that the real one lacks, and can choose the wrong order."], "caution": "The crystal's structure or ground state is in some doubt; see the notes after the results.", "structure": {"cell": {"a": 5.894, "b": 9.433, "c": 4.455}, "sites": [["V", "4c", 0, 0.128, 0.25], ["V", "8g", 0.2377, 0.9139, 0.25], ["Sn", "4c", 0, 0.6633, 0.25]], "relaxed_in": "r²SCAN", "starting_structure": "a measured one from the Crystallography Open Database"}, "ground_state": {"method": "r²SCAN", "program": "dft", "energy_above_hull_meV_per_atom": 33, "magnetic_order": "antiferromagnetic"}, "notes_on_the_results": {"notes": ["The anisotropy is not settled, since the spins' response to spin–orbit coupling comes out unstable. An unstable response may be the method's fault, or the calculated collinear order may be no minimum.", "The remaining notes are on the crystal's structure and ground state.", "The crystal's relaxation began in space group P6_3/mmc with 8 atoms in the primitive cell, and didn't keep that symmetry.", "The crystal lies 33 meV per atom above another structure of this formula, a measured one (COD 1540204) in space group Pm-3n.", "Against the structure on which the magnetic orders were first compared, the lowest one's relaxation strains the crystal by up to 5.0% and shifts atoms by up to 0.22 Å."]}, "run_times": {"this_calculation": ["r²SCAN single point with force-theorem magnetic anisotropy, stopped by an error, 3 runs (8 atoms, 441 k-points, spin-polarised): 28 s to 1.8 min each on 16 vCPUs, summing to 3.0 min."]}}